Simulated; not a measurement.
{"formula": "EuB2S4", "space_group": "P2_1/c", "property": "effective masses", "method": {"name": "r²SCAN without spin–orbit coupling or phonons, as the bare bands' conductivity masses, averaged over each edge's carriers at 300 K", "program": "The DFT code and BoltzTraP2 26.3.1", "known_error": "We have no test on magnets or on bands as narrow as its holes', whose masses depend strongly on the functional, and whose real carriers often hop as small polarons."}, "notes": ["A carrier's mass is the harmonic mean over directions.", "The distance to the next band is the least at one k-point, among the states within 0.1 eV of the edge.", "A density-of-states mass is that of one band with both spins which would hold as many carriers.", "Spin–orbit coupling on its heavy atoms can change the masses markedly.", "The moments are held in their order, which a real crystal may have lost at 300 K. Another order, even of nearly the same energy, can halve or double a heavy mass.", "Values are capped at 50 mₑ. A heavier mass is only rough, and the interpolation's noise can make it far too light.", "r²SCAN puts europium's filled 4f states too high, so the holes here may be theirs where a real crystal's aren't.", "Coordinates of k are in the reciprocal axes of the conventional cell.", "The remaining notes are on the crystal's structure and ground state.", "r²SCAN can make the volume of a compound of divalent Eu 5% too small.", "r²SCAN puts europium's filled 4f states too high, so the real gap may be much wider than r²SCAN's.", "r²SCAN can choose the wrong magnetic order, or give one to a crystal that really has none."], "caution": "Some of these results are doubtful; see the notes after them.", "values": {"electron_mass_mₑ": 1.6, "electron_masses_by_direction_mₑ": {"at 2° from [101]": 1.3, "along [10−1]": 1.5, "along b": 2.1}, "electron_density_of_states_mass_mₑ": 0.97, "effective_density_of_conduction_states_at_300_K_per_cm3": 2.4e+19, "conduction_bottom_at": "Γ", "distance_to_the_next_conduction_band_of_its_spin_eV": 0.0, "distance_to_the_conduction_bottom_of_the_other_spin_eV": 0.14, "hole_mass_mₑ": "over 50", "hole_masses_by_direction_mₑ": {"at 11° from the normal to the bc plane": "over 50", "along b": "over 50", "at 11° from c": "over 50"}, "hole_density_of_states_mass_mₑ": 34, "effective_density_of_valence_states_at_300_K_per_cm3": 4.9e+21, "valence_top_at": "near k = (0.08, 0, 0.42)", "distance_to_the_next_valence_band_of_its_spin_eV": 0.0, "distance_to_the_valence_top_of_the_other_spin_eV": 1.98}, "structure": {"cell": {"a": 6.427, "b": 14.094, "c": 6.101, "beta": 109.85}, "sites": [["Eu", "4e", 0.189, 0.1032, 0.3007], ["B", "4e", 0.2697, 0.7273, 0.8247], ["B", "4e", 0.4671, 0.5836, 0.5729], ["S", "4e", 0.0821, 0.7395, 0.0106], ["S", "4e", 0.2629, 0.0067, 0.8584], ["S", "4e", 0.3728, 0.5984, 0.8365], ["S", "4e", 0.4696, 0.1963, 0.0566]], "relaxed_in": "r²SCAN", "starting_structure": "a measured one from the Crystallography Open Database"}, "ground_state": {"method": "r²SCAN", "program": "dft", "energy_above_hull_meV_per_atom": 0, "magnetic_order": "ferromagnetic"}, "notes_on_the_results": {"notes": ["Holes, whose edge lies at a point near k = (0.08, 0, 0.42): 250 mₑ at 11° from the normal to the bc plane, 280 along b and 340 at 11° from c, with a harmonic mean of 280. Their density-of-states mass, that of one band with both spins which would hold as many carriers as all their valleys do, is 33.8 mₑ. At the edge's own wavevector, the next band of its spin lies 0.01 eV lower. Among the states within 0.1 eV of the edge, that vertical distance falls to zero. The other spin's edge lies about 1.98 eV lower.", "The gap of these bands, 1.00 eV, is well under HSE06's, 2.93, so their edges may be other states than the real ones, or have other shapes.", "A check of the slopes at some points suggests that the interpolation makes the holes about 8% too heavy."]}, "run_times": {"this_property": ["r²SCAN single point with band energies, 7 runs (28 atoms, 96 k-points, spin-polarised): from 36 s (bands at 1 k-point) to 2.1 min (bands at 223 k-points) on 16 vCPUs (AMD EPYC), summing to 9.7 min.", "BoltzTraP2, band interpolation and Boltzmann transport (28 atoms, 34 bands, 543 irreducible k-points): 32 s on 4 vCPUs (Intel Xeon).", "Together these used 2.6 vCPU-hours."]}}